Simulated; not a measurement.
{"formula": "MgPt9Zn2", "space_group": "P4/mmm", "property": "optical response and colour of a metal", "method": {"name": "r²SCAN", "program": "dft", "known_error": "In our tests on 21 metals, its reflectance near 633 nm missed the measured one by 4 percentage points in the median, but by 19 to 28 in copper, TiN and AuAl₂, and in an earlier test by 38 in VN."}, "notes": ["The spectrum is that of independent particles, without local fields or spin–orbit coupling. The free electrons' damping isn't calculated, but taken as 0.1 eV. The transitions between bands are smeared by 0.1 eV, and their lifetimes, which would smooth peaks and dips, are left out.", "A reflectance is a flat surface's at normal incidence, and the colour is that of its mirror reflection in daylight. They and ε are means over polarisations. The film is free-standing and has that mean ε, and the sunlight is AM1.5G. The sphere is far smaller than the wavelength, and a value for a range is a mean over photon energy. The dip is the lowest clear local minimum from 390 to 750 nm, and its place is only rough.", "The lowest plasmon is taken as the first energy at which ε₁ rises through zero with an ε₂ under 2, or under 5 if that zero is sharp."], "values": {"unscreened_plasma_energy_of_free_electrons_eV": 5.94, "least_unscreened_plasma_energy_over_polarisations_eV": 5.64, "polarisation_of_plasmon_and_onset": "none, as they are those of the mean ε", "lowest_plasmon_eV": null, "interband_onset_eV": null, "reflectance_percent": {"450 nm": 64, "550 nm": 66, "633 nm": 63, "650 nm": 63}, "permittivity_at_633_nm": {"ε1": -6.8, "ε2": 26}, "dip_in_reflectance": {"wavelength_nm": 630, "reflectance_percent": 63}, "interband_ε2": {"0.5 eV": 53, "0.75 eV": 38, "1 eV": 37, "1.25 eV": 40, "1.5 eV": 31, "2 eV": 26, "3 eV": 12, "5 eV": 4.6}, "plasmonic_quality_−ε1/ε2_at_633_nm": 0.27, "colour_CIELAB": {"L*": 85, "a*": -4, "b*": 1, "C*": 4}, "sunlight_absorbed_by_an_opaque_piece_percent": 31, "daylight_through_a_10_nm_film_percent": 16, "width_of_hyperbolic_range_eV": 0.0, "absorption_of_a_small_sphere_in_water_um2_per_um3": {"400 to 700 nm": 14, "700 to 1350 nm": 3.8}, "mean_interband_ε2_from_800_to_2500_nm": 37}, "structure": {"cell": {"a": 3.907, "c": 11.716}, "sites": [["Mg", "1a", 0, 0, 0], ["Pt", "1c", 0.5, 0.5, 0], ["Pt", "2e", 0, 0.5, 0.5], ["Pt", "2h", 0.5, 0.5, 0.334], ["Pt", "4i", 0, 0.5, 0.1693], ["Zn", "2g", 0, 0, 0.3356]], "relaxed_in": "r²SCAN", "starting_structure": "a calculated one from the Alexandria database"}, "ground_state": {"method": "r²SCAN", "program": "dft", "energy_above_hull_meV_per_atom": 0, "magnetic_order": "none"}, "notes_on_the_results": {"notes": ["The free electrons' plasma energy is 5.94 eV (6.1 across c and 5.6 along c). The mean ε₁ first rises through zero at 5.18 eV, but with an ε₂ of 5.0 that is too damped to count as a plasmon. With such a loss a zero counts only if its width is under a fifth of its energy, and this one's width is 2.15 eV. The mean ε has no plasmon up to 24 eV.", "Up to 8 eV, the mean ε₂ of the transitions between bands has a local peak of 5.9 at 5.5 eV. It is already over 1 at 0.3 eV, the lowest energy that is looked at, so no onset is given.", "Between 0.5 and 5 eV, a small sphere of it in water absorbs with its most prominent peak at 4.80 eV, where its cross-section for each volume is 98 μm² per μm³ and ε is −2.2 + 4.9i. The sphere's plasmon needs ε₁ near −3.5 and a small ε₂.", "From 5.29 eV to 5.38 eV, ε₁ is negative for one polarisation and positive for another, and that is the widest of several such stretches. But to count as hyperbolic it has to be larger in size than ε₂ in both, and no such range is 0.05 eV wide. Within that stretch it comes nearest at 5.32 eV, where ε is −0.20 + 6.0i across c and 0.16 + 5.7i along c."]}, "run_times": {"this_property": ["r²SCAN single point with independent-particle optics (12 atoms, 324 k-points, 162-point k-mesh for the optics, 201 bands, k·p interpolation between the k-points): 3.2 min on 4 vCPUs (AMD EPYC)."]}}